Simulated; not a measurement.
{"material": "amorphous SiO₂/largely crystalline HfO₂ with an oxide layer of 75% V and 25% Ti", "family": "dipole layers between amorphous silica and largely crystalline hafnia", "design": {"dopant": "V", "codopant": "Ti", "share": 25}, "added_cations_1e14_per_cm2": {"Ti": 1.81, "V": 5.44}, "method": "Learned potentials made this structure. NEP89 quenched the two films, and PET-MAD relaxed them, and then, with every mass set to 25 u, melted the middle of the stack at 5000 K, held it at 3200 K for 4.5 ps, cooled it to 1400 K in 9 ps and then to 100 K, and relaxed it. r²SCAN at 500 eV (PAW, Γ point, dipole correction) then relaxed it for up to 12 steps, towards 0.12 eV/Å. Atoms tagged 0 stayed where the potentials put them, and those tagged 2 moved as one body. The undoped stacks' and crystalline oxides' values were calculated beforehand in the DFT code, with the same PAW files. A threshold shift is the vacuum step of a blank, which is the same stack with a layer of HfO₂, less this stack's.", "check_against_measurements": "This method missed its check: for six elements, differences between mean shifts were 0.32 V off, where 0.25 was allowed and predicting no change gives 0.44. That supports a large change's direction, and not its size. The other quantities are unchecked. Measured with Ti alone, in other stacks: about +0.25 V for 1 nm of its oxide (Maeng et al., Applied Physics Letters 96, 082905, 2010). No measured shift was compared for V.", "limits": "There is no silicon channel, gate metal or fixed charge, and the layer was put at the interface by hand. The potentials have no explicit long-range electrostatics. PET-MAD's energies favour large dipoles more than r²SCAN's do, so it probably exaggerates differences between layers. The slab's free faces can set its gap. The melt's height is fixed by an assumed volume for each oxide, which the added thickness mostly repeats.", "note": "This is one small glass. Its step scatters from glass to glass by 0.6 to 1.2 V, depending on the layer, so only the mean of many is a prediction. A state's shares are as the DFT code divides it among the atoms, and another division would give other shares.", "zero_of_the_shifts": "The blank only adds HfO₂ to HfO₂, which should shift nothing, yet its vacuum step lies 0.26 ± 0.05 V from that of the stack with no layer, for an unknown cause. So the zero of these shifts is unsure by about that much, and those from the blank were mostly more negative than the measured ones. This layer's mean shift is negative from the blank and positive from the stack with no layer, so the calculation doesn't show which way it moves a threshold.", "threshold_shift_of_all_cells_V": {"mean": -0.222, "standard_error": 0.061, "cells": 125, "mean_from_the_stack_with_no_layer": 0.061}, "r2SCAN": {"vacuum_step_hafnia_less_silica_eV": -1.945, "slab_gap_eV": 2.36, "highest_filled_state_shares": {"O": 0.95, "Si": 0.01, "Hf": 0.03, "V": 0.01, "Ti": 0.0}, "lowest_empty_state_shares": {"O": 0.22, "Si": 0.0, "Hf": 0.02, "V": 0.75, "Ti": 0.01}, "threshold_shift_V": 0.168, "largest_force_left_eV_per_angstrom": 0.116, "dopants": {"Ti": {"effective_coordination_number": 4.35, "oxygen_bond_angstrom": 1.856, "share_of_its_oxygens_on_Si": 0.33, "share_of_its_oxygens_on_Hf": 0.56}, "V": {"effective_coordination_number": 3.86, "oxygen_bond_angstrom": 1.718, "share_of_its_oxygens_on_Si": 0.13, "share_of_its_oxygens_on_Hf": 0.61}}, "Si_O_Si_bridges": 43, "oxygens_on_one_Si": 10, "O_O_bonds": 0}, "structure_from_the_learned_potentials": {"cell_angstrom": [10.5, 10.5, 30.0], "elements": "O O Si O Si Si Si O O O O Si O O O O O O O Si O Si O Si O Si Si O O Si O Si O O O O O Si O O Si O Si Si O O Si O O O O Si Si O O O Si O Si O O O O O O O O Si O Si Si O O O O O Hf O O Hf Hf Hf O O Hf O O O O O Hf O O Hf Hf Hf Hf O O O O O Hf O Hf O O O Hf O O O O O O O Hf Hf Hf Hf Hf O Hf Hf O O O O O O Hf O O Hf O O O Hf O O Hf O O O V O O V O O O O O O Ti V O O O O O V Ti O O V O V O O O", "tags": "101011100100100101101010100100100100001110111010000001001110011101100010112121111111211222211212121111211221211222221111112121111111211112211111111111111111111111111111111", "positions_angstrom": [[3.43, 1.228, 9.885], [4.858, 1.587, 7.576], [4.901, 6.817, 9.462], [4.294, 5.002, 6.655], [1.701, 3.097, 12.657], [3.677, 1.137, 11.466], [2.285, 7.275, 14.031], [9.667, 4.363, 6.059], [8.791, 8.791, 8.202], [8.669, 7.664, 15.02], [9.619, 6.216, 7.722], [8.195, 3.984, 6.68], [2.465, 6.219, 12.823], [8.882, 0.385, 5.108], [7.023, 5.058, 6.324], [0.142, 2.975, 12.955], [2.601, 3.229, 5.843], [3.895, 10.091, 11.828], [8.008, 2.336, 10.566], [2.325, 1.642, 5.944], [0.75, 7.802, 14.075], [7.65, 1.052, 5.954], [6.928, 9.404, 16.354], [9.894, 7.629, 8.459], [5.889, 8.641, 12.681], [5.708, 5.776, 6.912], [1.197, 8.036, 6.183], [9.599, 6.401, 12.689], [0.794, 8.129, 7.78], [0.125, 5.529, 6.629], [5.632, 8.065, 10.149], [8.999, 10.402, 8.208], [2.305, 1.253, 7.547], [2.251, 4.11, 11.489], [0.942, 1.291, 5.201], [7.701, 0.554, 7.506], [5.988, 5.991, 8.499], [3.509, 1.893, 8.454], [7.136, 10.14, 10.836], [7.804, 7.508, 11.306], [3.323, 5.301, 11.814], [0.524, 9.231, 5.33], [6.654, 8.63, 11.249], [4.501, 9.355, 13.133], [9.81, 0.822, 15.242], [8.339, 3.732, 8.277], [9.893, 6.904, 14.212], [3.242, 3.494, 8.463], [4.696, 9.592, 7.02], [5.389, 7.23, 6.25], [7.774, 2.646, 5.901], [4.857, 0.524, 6.318], [4.173, 8.086, 6.927], [8.798, 5.016, 10.575], [3.883, 7.493, 8.421], [3.593, 0.827, 5.335], [7.917, 3.833, 9.865], [3.406, 8.341, 13.685], [9.072, 6.525, 11.154], [1.544, 5.079, 7.289], [6.196, 0.616, 5.42], [9.034, 0.684, 12.304], [2.396, 1.669, 12.302], [10.029, 7.278, 10.055], [0.556, 6.672, 5.562], [9.358, 0.368, 9.687], [6.39, 4.165, 10.353], [10.387, 0.167, 5.688], [2.803, 8.039, 6.067], [2.924, 4.26, 7.058], [8.344, 0.752, 10.876], [10.269, 0.291, 7.298], [5.163, 2.788, 21.625], [8.627, 1.094, 22.095], [6.211, 4.518, 23.068], [10.264, 2.761, 19.594], [1.936, 6.265, 24.045], [5.181, 6.254, 21.406], [2.706, 9.787, 18.574], [9.312, 4.507, 20.131], [5.914, 6.47, 19.014], [9.891, 4.482, 16.712], [0.768, 4.579, 20.893], [8.605, 7.868, 22.074], [9.622, 1.016, 23.823], [2.442, 9.291, 15.951], [2.731, 1.503, 15.79], [6.21, 1.018, 23.076], [8.408, 2.766, 24.17], [3.266, 8.016, 24.007], [7.099, 6.27, 22.45], [2.736, 2.631, 18.654], [0.351, 2.785, 16.683], [1.937, 9.762, 24.049], [4.143, 8.004, 22.142], [7.1, 2.767, 22.451], [9.342, 0.92, 20.143], [8.406, 6.26, 24.166], [10.102, 6.277, 19.51], [10.278, 9.746, 19.499], [1.341, 5.023, 17.545], [8.593, 4.612, 22.065], [9.623, 4.516, 23.81], [0.61, 8.015, 20.996], [7.013, 2.662, 18.533], [3.262, 1.014, 23.996], [0.185, 2.758, 23.107], [7.942, 9.761, 20.551], [7.1, 9.768, 22.454], [7.808, 2.836, 20.438], [2.718, 9.728, 22.243], [8.405, 9.762, 24.176], [0.184, 6.264, 23.11], [0.184, 9.762, 23.118], [6.209, 8.018, 23.077], [0.897, 4.511, 24.883], [4.186, 4.521, 22.147], [4.225, 1.043, 22.21], [4.726, 10.154, 19.22], [9.042, 2.0, 13.739], [1.678, 2.775, 20.353], [0.84, 0.368, 17.399], [9.622, 8.016, 23.819], [9.202, 8.095, 20.056], [3.264, 4.518, 23.995], [3.099, 8.007, 20.409], [0.804, 0.984, 20.926], [7.545, 6.328, 20.243], [5.623, 4.18, 18.858], [3.19, 4.608, 20.216], [1.599, 6.414, 20.321], [5.186, 9.77, 21.493], [0.896, 1.016, 24.892], [5.962, 0.543, 15.676], [7.332, 1.247, 14.51], [7.315, 3.413, 13.214], [8.516, 4.296, 18.181], [1.936, 2.763, 24.043], [0.895, 8.01, 24.89], [3.386, 0.774, 20.394], [1.71, 9.703, 20.363], [2.709, 6.244, 22.192], [4.782, 10.362, 14.327], [2.724, 2.78, 22.174], [3.449, 2.937, 15.247], [1.66, 7.417, 18.261], [2.381, 3.637, 14.073], [7.814, 7.974, 16.58], [8.6, 3.443, 15.455], [6.319, 4.876, 15.347], [4.5, 0.173, 17.194], [3.716, 3.97, 16.541], [6.79, 6.724, 17.201], [3.891, 6.035, 18.114], [3.812, 4.056, 18.489], [2.676, 10.498, 16.914], [3.936, 6.012, 10.491], [2.563, 6.626, 15.522], [8.715, 1.301, 18.056], [6.388, 2.421, 16.632], [4.648, 4.689, 12.548], [2.374, 6.345, 17.236], [5.903, 3.524, 11.993], [10.214, 5.679, 15.214], [5.572, 8.344, 19.126], [6.819, 3.416, 15.078], [5.034, 1.978, 11.765], [10.079, 1.276, 16.842], [8.803, 8.185, 17.898], [6.048, 1.1, 19.174], [5.0, 2.585, 14.602]]}, "structure_after_r2SCAN": {"cell_angstrom": [10.5, 10.5, 30.0], "elements": "O O Si O Si Si Si O O O O Si O O O O O O O Si O Si O Si O Si Si O O Si O Si O O O O O Si O O Si O Si Si O O Si O O O O Si Si O O O Si O Si O O O O O O O O Si O Si Si O O O O O Hf O O Hf Hf Hf O O Hf O O O O O Hf O O Hf Hf Hf Hf O O O O O Hf O Hf O O O Hf O O O O O O O Hf Hf Hf Hf Hf O Hf Hf O O O O O O Hf O O Hf O O O Hf O O Hf O O O V O O V O O O O O O Ti V O O O O O V Ti O O V O V O O O", "tags": "101011100100100101101010100100100100001110111010000001001110011101100010112121111111211222211212121111211221211222221111112121111111211112211111111111111111111111111111111", "positions_angstrom": [[3.521, 1.282, 9.913], [4.858, 1.587, 7.576], [4.99, 6.908, 9.437], [4.294, 5.002, 6.655], [2.076, 3.158, 12.724], [3.928, 1.22, 11.461], [2.602, 7.41, 14.026], [9.667, 4.363, 6.059], [8.791, 8.791, 8.202], [9.093, 7.816, 15.047], [9.619, 6.216, 7.722], [8.195, 3.984, 6.68], [2.784, 6.294, 12.889], [8.882, 0.385, 5.108], [7.023, 5.058, 6.324], [0.509, 3.126, 12.977], [2.601, 3.229, 5.843], [4.272, 10.201, 11.812], [8.122, 2.358, 10.591], [2.325, 1.642, 5.944], [1.073, 7.94, 14.029], [7.65, 1.052, 5.954], [7.453, 9.601, 16.426], [9.894, 7.629, 8.459], [6.082, 8.536, 12.636], [5.708, 5.776, 6.912], [1.197, 8.036, 6.183], [9.817, 6.542, 12.667], [0.794, 8.129, 7.78], [0.125, 5.529, 6.629], [5.785, 8.175, 10.029], [8.999, 10.402, 8.208], [2.305, 1.253, 7.547], [2.637, 4.153, 11.561], [0.942, 1.291, 5.201], [7.701, 0.554, 7.506], [5.988, 5.991, 8.499], [3.509, 1.893, 8.454], [7.34, 10.125, 10.925], [7.888, 7.399, 11.224], [3.654, 5.381, 11.893], [0.524, 9.231, 5.33], [6.815, 8.596, 11.194], [4.828, 9.438, 13.121], [10.307, 0.936, 15.168], [8.339, 3.732, 8.277], [10.236, 7.024, 14.163], [3.242, 3.494, 8.463], [4.696, 9.592, 7.02], [5.389, 7.23, 6.25], [7.774, 2.646, 5.901], [4.857, 0.524, 6.318], [4.173, 8.086, 6.927], [9.049, 4.983, 10.591], [3.883, 7.493, 8.421], [3.593, 0.827, 5.335], [8.074, 3.859, 9.888], [3.631, 8.547, 13.666], [9.237, 6.522, 11.144], [1.544, 5.079, 7.289], [6.196, 0.616, 5.42], [9.316, 0.774, 12.26], [2.686, 1.694, 12.39], [10.136, 7.313, 10.039], [0.556, 6.672, 5.562], [9.441, 0.392, 9.655], [6.603, 4.285, 10.453], [10.387, 0.167, 5.688], [2.803, 8.039, 6.067], [2.924, 4.26, 7.058], [8.505, 0.778, 10.894], [10.269, 0.291, 7.298], [5.924, 3.029, 21.639], [9.381, 1.346, 22.102], [6.971, 4.759, 23.073], [11.009, 2.991, 19.572], [2.696, 6.505, 24.05], [5.922, 6.485, 21.403], [3.317, 10.002, 18.649], [10.047, 4.734, 20.102], [6.566, 6.664, 19.097], [10.476, 4.58, 16.62], [1.504, 4.813, 20.89], [9.35, 8.116, 22.078], [10.381, 1.257, 23.828], [3.197, 9.333, 16.082], [3.364, 1.61, 15.844], [6.969, 1.259, 23.08], [9.167, 3.006, 24.174], [4.026, 8.257, 24.011], [7.859, 6.511, 22.455], [3.435, 2.839, 18.667], [0.956, 2.879, 16.574], [2.696, 10.003, 24.053], [4.898, 8.248, 22.153], [7.86, 3.008, 22.455], [10.072, 1.183, 20.147], [9.165, 6.501, 24.17], [10.808, 6.533, 19.573], [11.002, 10.001, 19.516], [1.832, 5.211, 17.499], [9.355, 4.835, 22.056], [10.383, 4.757, 23.815], [1.326, 8.265, 21.032], [7.693, 2.848, 18.509], [4.022, 1.255, 24.001], [0.944, 2.999, 23.111], [8.663, 10.017, 20.562], [7.859, 10.009, 22.458], [8.532, 3.053, 20.415], [3.486, 9.966, 22.27], [9.165, 10.003, 24.181], [0.944, 6.504, 23.114], [0.943, 10.003, 23.123], [6.969, 8.259, 23.082], [1.656, 4.752, 24.888], [4.934, 4.753, 22.153], [4.986, 1.287, 22.223], [5.412, 10.366, 19.255], [9.438, 2.084, 13.69], [2.413, 3.017, 20.37], [1.427, 0.422, 17.255], [10.381, 8.257, 23.823], [9.922, 8.35, 20.05], [4.024, 4.759, 24.0], [3.822, 8.248, 20.436], [1.514, 1.244, 20.972], [8.247, 6.563, 20.256], [6.337, 4.394, 18.852], [3.94, 4.818, 20.208], [2.313, 6.668, 20.359], [5.938, 10.006, 21.513], [1.656, 1.257, 24.897], [6.409, 0.662, 15.665], [7.804, 1.359, 14.567], [7.709, 3.493, 13.238], [9.21, 4.496, 18.167], [2.695, 3.004, 24.048], [1.655, 8.251, 24.895], [4.111, 1.005, 20.428], [2.402, 9.953, 20.447], [3.464, 6.47, 22.201], [5.287, 10.414, 14.292], [3.484, 3.022, 22.186], [3.952, 3.08, 15.262], [2.348, 7.554, 18.295], [2.787, 3.685, 14.13], [8.376, 8.189, 16.643], [9.1, 3.531, 15.451], [6.83, 5.014, 15.386], [5.109, 0.372, 17.278], [4.206, 4.168, 16.522], [7.42, 6.909, 17.265], [4.524, 6.186, 18.066], [4.526, 4.252, 18.467], [3.285, 10.61, 16.981], [4.153, 6.123, 10.562], [2.957, 6.784, 15.506], [9.394, 1.509, 18.042], [6.886, 2.565, 16.663], [4.995, 4.82, 12.637], [2.954, 6.466, 17.22], [6.202, 3.599, 12.088], [10.63, 5.781, 15.11], [6.235, 8.538, 19.165], [7.321, 3.546, 15.115], [5.244, 2.124, 11.734], [10.676, 1.381, 16.75], [9.445, 8.432, 17.904], [6.72, 1.325, 19.213], [5.493, 2.732, 14.584]]}, "run_times": ["melt and quench of 2 cells with the learned potential PET-MAD, 64 runs (171 atoms): 2,806 to 5,474 s each on 4 vCPUs (AMD EPYC, Intel Xeon).", "r²SCAN relaxation, 127 runs (171 atoms): 115 to 875 s each on 16 vCPUs (AMD EPYC, Intel Xeon).", "HSE06 single point, 4 runs (171 atoms): 516 to 1,240 s each on 16 vCPUs (AMD EPYC, Intel Xeon)."]}